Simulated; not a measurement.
{"formula": "LaAu2Sn2", "space_group": "I4/mmm", "property": "Mössbauer parameters", "of": {"nucleus": "197Au"}, "method": {"name": "r²SCAN", "program": "dft", "known_error": "Those of linear gold(I) were 11 to 38% too small, and those of square-planar gold(III) up to 1.9 mm/s off, most of all where the measured one is near zero."}, "notes": ["Spin–orbit coupling is left out, which can move the gradients at and beside Au and Sn. In our tests it moved some heavy elements' by next to nothing, and Bi's in Bi₂Se₃ by over half.", "The line was fitted to shifts from −1.47 to +2.45 mm/s, so one outside that range may be further off."], "caution": "The crystal's structure or ground state is in some doubt; see the notes after the results.", "structure": {"cell": {"a": 4.468, "c": 12.279}, "sites": [["La", "2a", 0, 0, 0], ["Au", "4e", 0, 0, 0.3915], ["Sn", "4d", 0, 0.5, 0.25]], "relaxed_in": "r²SCAN", "starting_structure": "a calculated one from the Alexandria database"}, "values": {"sites": {"Au": {"isomer_shift_mm_per_s": null, "quadrupole_splitting_mm_per_s": -1.88, "Vzz_1e21_V_per_m2": -17.8, "asymmetry": 0, "Vzz_axis": "along c (towards a neighbouring Au)"}}}, "ground_state": {"method": "r²SCAN", "program": "dft", "energy_above_hull_meV_per_atom": 51, "magnetic_order": "none"}, "notes_on_the_results": {"notes": ["The parameters are for atoms at rest. Velocities are for the γ ray of 77.3 keV. The splitting has the sign of eQVzz, for the ground level's tabulated quadrupole moment Q of +547 mb (Stone, IAEA, INDC(NDS)-0833, 2021).", "At Au the isomer shift comes out as +3.29 mm/s.", "By Löwdin's projections in the DFT code, Au's d orbitals hold 9.62 electrons, and dxy + dx²−y² − (dxz + dyz)/2 − dz² is −0.01, with z along the axis of Vzz. These counts move charge from anions to cations, so they compare only between sites with like neighbours, and to about 0.03 electron. A positive imbalance makes Vzz more positive, but uneven p orbitals, which aren't counted, often outweigh it.", "The isomer shift is against a source in Pt, from the density at the nucleus by a straight line that is fitted to the measured shifts of 12 sites. It misses those by nearly a fifth of their range, so the shift isn't given as a value.", "The remaining notes are on the crystal's structure and ground state.", "The crystal lies 51 meV per atom above another structure of this formula, one from our own calculations in space group P2_1/m."]}, "run_times": {"this_property": ["r²SCAN single point with electric field gradients (5 atoms, 3,200 k-points): 84 s on 4 vCPUs (Intel Xeon).", "r²SCAN single point with electric field gradients on a coarser k-mesh as a check (5 atoms, 1,600 k-points): 15 s on 4 vCPUs (Intel Xeon).", "r²SCAN single point (5 atoms, 800 k-points): 14 s on 4 vCPUs (Intel Xeon).", "Together these used 7.5 vCPU-minutes."]}}